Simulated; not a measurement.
{"formula": "SnHPO4", "space_group": "P2_1/c", "property": "Raman spectrum", "method": {"name": "harmonic modes at Γ, from force constants by displacements in r²SCAN+rVV10, and Born charges and Raman tensors by perturbation theory in r²SCAN, with Placzek's formula for a powder's areas at 532 nm and 300 K, off resonance", "program": "The DFT code, with our own scripts for the modes, their symmetries and their areas", "known_error": "In our tests on 40 insulators, half of 110 measured Raman lines were met within 1.4%, and nine in ten within 7%; the line of largest area was the one that is measured strongest in 8 of 10 crystals (whose spectra we took from memory), and no efficiency was set against a measured one."}, "notes": ["Strongest means of largest area. Widths aren't calculated, and a narrow line may stand taller.", "Only a few kinds of bond are examined in naming a mode's motion, so it may also stretch others.", "The values leave out spin–orbit coupling.", "The remaining notes are on the crystal's structure and ground state.", "The gap in r²SCAN+rVV10 is typically 20 to 30% too narrow, by our tests."], "caution": "Some of these results are doubtful; see the notes after them.", "values": {"lines_allowed_by_symmetry": 42, "strongest_line_cm-1": 2765, "strongest_line_percent_of_area": 15, "strongest_line_efficiency_1e-9_per_cm_per_sr": 91, "total_efficiency_1e-9_per_cm_per_sr": 600, "lines": [{"frequency_cm-1": 20, "symmetry": "Ag", "area_percent_of_strongest": null, "kinetic_energy_and_motion": "Sn 80%"}, {"frequency_cm-1": 36, "symmetry": "Ag", "area_percent_of_strongest": null, "kinetic_energy_and_motion": "Sn 62%, O 25%"}, {"frequency_cm-1": 62, "symmetry": "Ag", "area_percent_of_strongest": 54, "kinetic_energy_and_motion": "O 53%, Sn 29%, P 17%; stretches Sn–O"}, {"frequency_cm-1": 67, "symmetry": "Bg", "area_percent_of_strongest": 12, "kinetic_energy_and_motion": "Sn 93%"}, {"frequency_cm-1": 82, "symmetry": "Bg", "area_percent_of_strongest": 3, "kinetic_energy_and_motion": "Sn 65%, O 23%"}, {"frequency_cm-1": 106, "symmetry": "Bg", "area_percent_of_strongest": 11, "kinetic_energy_and_motion": "Sn 94%"}, {"frequency_cm-1": 119, "symmetry": "Ag", "area_percent_of_strongest": 6, "kinetic_energy_and_motion": "O 61%, Sn 27%"}, {"frequency_cm-1": 142, "symmetry": "Bg", "area_percent_of_strongest": 3, "kinetic_energy_and_motion": "O 90%; turns HPO₄ groups"}, {"frequency_cm-1": 151, "symmetry": "Ag", "area_percent_of_strongest": 7, "kinetic_energy_and_motion": "O 60%, Sn 35%"}, {"frequency_cm-1": 156, "symmetry": "Ag", "area_percent_of_strongest": 67, "kinetic_energy_and_motion": "O 79%; turns HPO₄ groups"}, {"frequency_cm-1": 162, "symmetry": "Bg", "area_percent_of_strongest": 1, "kinetic_energy_and_motion": "O 72%, P 26%; shifts HPO₄ groups"}, {"frequency_cm-1": 173, "symmetry": "Ag", "area_percent_of_strongest": 67, "kinetic_energy_and_motion": "O 64%, Sn 30%; stretches Sn–O"}, {"frequency_cm-1": 174, "symmetry": "Bg", "area_percent_of_strongest": 4, "kinetic_energy_and_motion": "O 68%, Sn 16%; shifts HPO₄ groups"}, {"frequency_cm-1": 190, "symmetry": "Bg", "area_percent_of_strongest": "<1", "kinetic_energy_and_motion": "O 93%; turns HPO₄ groups"}, {"frequency_cm-1": 206, "symmetry": "Ag", "area_percent_of_strongest": 21, "kinetic_energy_and_motion": "O 85%; turns HPO₄ groups"}, {"frequency_cm-1": 221, "symmetry": "Bg", "area_percent_of_strongest": 4, "kinetic_energy_and_motion": "O 91%; turns HPO₄ groups"}, {"frequency_cm-1": 266, "symmetry": "Ag", "area_percent_of_strongest": 57, "kinetic_energy_and_motion": "O 60%, P 29%; shifts HPO₄ groups"}, {"frequency_cm-1": 277, "symmetry": "Bg", "area_percent_of_strongest": 3, "kinetic_energy_and_motion": "O 49%, P 29%, Sn 19%; shifts HPO₄ groups"}, {"frequency_cm-1": 395, "symmetry": "Ag", "area_percent_of_strongest": 14, "kinetic_energy_and_motion": "O 94%; bends HPO₄ groups"}, {"frequency_cm-1": 403, "symmetry": "Bg", "area_percent_of_strongest": "<1", "kinetic_energy_and_motion": "O 96%; bends HPO₄ groups"}, {"frequency_cm-1": 436, "symmetry": "Ag", "area_percent_of_strongest": 26, "kinetic_energy_and_motion": "O 96%; bends HPO₄ groups"}, {"frequency_cm-1": 459, "symmetry": "Bg", "area_percent_of_strongest": "<1", "kinetic_energy_and_motion": "O 82%; bends HPO₄ groups"}, {"frequency_cm-1": 508, "symmetry": "Ag", "area_percent_of_strongest": 2, "kinetic_energy_and_motion": "O 78%, P 21%; bends HPO₄ groups"}, {"frequency_cm-1": 526, "symmetry": "Bg", "area_percent_of_strongest": 5, "kinetic_energy_and_motion": "O 74%, P 24%; bends HPO₄ groups"}, {"frequency_cm-1": 539, "symmetry": "Ag", "area_percent_of_strongest": 4, "kinetic_energy_and_motion": "O 72%, P 27%; bends HPO₄ groups"}, {"frequency_cm-1": 550, "symmetry": "Ag", "area_percent_of_strongest": 21, "kinetic_energy_and_motion": "O 73%, P 22%; bends HPO₄ groups"}, {"frequency_cm-1": 555, "symmetry": "Bg", "area_percent_of_strongest": 1, "kinetic_energy_and_motion": "O 71%, P 26%; bends HPO₄ groups"}, {"frequency_cm-1": 562, "symmetry": "Bg", "area_percent_of_strongest": "<1", "kinetic_energy_and_motion": "O 90%; bends HPO₄ groups"}, {"frequency_cm-1": 859, "symmetry": "Ag", "area_percent_of_strongest": 6, "kinetic_energy_and_motion": "H 96%; bends HPO₄ groups"}, {"frequency_cm-1": 859, "symmetry": "Bg", "area_percent_of_strongest": "<1", "kinetic_energy_and_motion": "H 96%; bends HPO₄ groups"}, {"frequency_cm-1": 920, "symmetry": "Bg", "area_percent_of_strongest": "<1", "kinetic_energy_and_motion": "O 89%; stretches P–O"}, {"frequency_cm-1": 930, "symmetry": "Ag", "area_percent_of_strongest": 48, "kinetic_energy_and_motion": "O 85%; stretches P–O"}, {"frequency_cm-1": 972, "symmetry": "Ag", "area_percent_of_strongest": 4, "kinetic_energy_and_motion": "O 58%, P 42%; stretches P–O antisymmetrically"}, {"frequency_cm-1": 989, "symmetry": "Bg", "area_percent_of_strongest": 6, "kinetic_energy_and_motion": "O 58%, P 41%; stretches P–O"}, {"frequency_cm-1": 991, "symmetry": "Ag", "area_percent_of_strongest": 40, "kinetic_energy_and_motion": "O 70%, P 30%; stretches P–O"}, {"frequency_cm-1": 1001, "symmetry": "Bg", "area_percent_of_strongest": 7, "kinetic_energy_and_motion": "O 70%, P 30%; stretches P–O"}, {"frequency_cm-1": 1072, "symmetry": "Ag", "area_percent_of_strongest": 32, "kinetic_energy_and_motion": "O 57%, P 41%; stretches P–O antisymmetrically"}, {"frequency_cm-1": 1113, "symmetry": "Bg", "area_percent_of_strongest": "<1", "kinetic_energy_and_motion": "O 58%, P 39%; stretches P–O antisymmetrically"}, {"frequency_cm-1": 1299, "symmetry": "Ag", "area_percent_of_strongest": 7, "kinetic_energy_and_motion": "H 91%; bends HPO₄ groups"}, {"frequency_cm-1": 1300, "symmetry": "Bg", "area_percent_of_strongest": "<1", "kinetic_energy_and_motion": "H 90%; bends HPO₄ groups"}, {"frequency_cm-1": 2765, "symmetry": "Bg", "area_percent_of_strongest": 18, "kinetic_energy_and_motion": "H 92%; stretches O–H"}, {"frequency_cm-1": 2765, "symmetry": "Ag", "area_percent_of_strongest": 100, "kinetic_energy_and_motion": "H 93%; stretches O–H"}], "optical_modes_by_where_symmetry_allows_them": {"Raman": "21Ag + 21Bg", "infrared": "20Au + 19Bu"}, "mean_electronic_permittivity": 3.38}, "structure": {"cell": {"a": 4.595, "b": 13.431, "c": 5.753, "beta": 98.37}, "sites": [["Sn", "4e", 0.0609, 0.1552, 0.119], ["H", "4e", 0.4118, 0.0131, 0.7093], ["P", "4e", 0.4184, 0.6506, 0.9251], ["O", "4e", 0.186, 0.7183, 0.7864], ["O", "4e", 0.3127, 0.2135, 0.4658], ["O", "4e", 0.3039, 0.59, 0.1151], ["O", "4e", 0.4878, 0.0805, 0.7699]], "relaxed_in": "r²SCAN+rVV10", "starting_structure": "a measured one from the Crystallography Open Database"}, "ground_state": {"method": "r²SCAN+rVV10", "program": "dft", "energy_above_hull_meV_per_atom": 0, "magnetic_order": "none"}, "notes_on_the_results": {"notes": ["Its lines under 50 cm⁻¹ aren't counted among the strongest, in the shares or in the efficiencies. They lie close to the laser's own line, and their areas go nearly as the inverse square of an unsure frequency. As calculated, and in percent of the strongest line above 50 cm⁻¹, those areas are 31 at 20 and 23 at 36 cm⁻¹.", "The line at 173 cm⁻¹ is 67% as strong as the strongest, so the calculation's error could make them change places.", "In the vibration at 2765 cm⁻¹, with the largest move of an atom taken as 0.1 Å, the first-order changes of length include +0.11 Å for O–H (1.01 Å long).", "For the three strongest lines above 50 cm⁻¹, the sites with at least 15% of the kinetic energy are: H (93%) in the Ag line at 2765 cm⁻¹; Sn (30%), O1 (24%) and O2 (21%) in the Ag line at 173 cm⁻¹; O3 (48%) and O4 (16%) in the Ag line at 156 cm⁻¹. An element's sites are numbered in the structure's order.", "In its harmonic spectrum, by frozen waves, a mode at Γ or on the zone's boundary is too soft, beside the calculation's noise, to be sure of its frequency or that it's real."]}, "run_times": {"this_property": ["r²SCAN+rVV10 finite-difference Γ-point phonons with their ground state (28 atoms, 30 k-points): 2.7 min on 16 vCPUs (AMD EPYC).", "r²SCAN DFPT permittivity and Born charges with their ground state (28 atoms, 30 k-points, further k-points of its own for the field's response): 31 s on 16 vCPUs (AMD EPYC).", "r²SCAN DFPT Raman tensors and χ⁽²⁾ with their ground state (28 atoms, 24 k-points, 40-point k-mesh for the density and further k-points of its own for the field's response): 99 s on 16 vCPUs (Intel Xeon).", "Together these used 78 vCPU-minutes."]}}